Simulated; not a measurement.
{"formula": "Bi2P4O13", "space_group": "C2/c", "property": "refractive index and optical absorption", "method": {"name": "r²SCAN with spin–orbit coupling, by independent particles, with the shift that would give HSE06's gap without the coupling, and without excitons, local fields or phonons", "program": "dft", "known_error": "In our tests it missed 15 measured gaps of compounds of Tl, Pb or Bi by 0.4 eV on average, mostly too low, and eight refractive indices were 4% too high."}, "notes": ["Each transition is smeared by 0.1 eV, which limits how well an onset is placed.", "The remaining notes are on the crystal's structure and ground state.", "With spin–orbit coupling a gap in r²SCAN is usually too narrow, so it needn't be nearer the real one than the gap without."], "structure": {"cell": {"a": 12.035, "b": 6.906, "c": 13.291, "beta": 106.4}, "sites": [["Bi", "8f", 0.1963, -0.0003, 0.0597], ["P", "8f", 0.0105, 0.3569, 0.3632], ["P", "8f", 0.2303, 0.4942, 0.1592], ["O", "4e", 0, 0.267, 0.25], ["O", "8f", 0.0018, 0.1941, 0.4343], ["O", "8f", 0.0966, 0.4994, 0.1569], ["O", "8f", 0.112, 0.4926, 0.3935], ["O", "8f", 0.1999, 0.0061, 0.7272], ["O", "8f", 0.2476, 0.1802, 0.9025], ["O", "8f", 0.249, 0.3276, 0.5988]], "relaxed_in": "r²SCAN", "starting_structure": "a measured one from the Crystallography Open Database"}, "values": {"refractive_index_at_long_wavelengths": 1.77, "electronic_permittivity": 3.12, "refractive_index_at_589_nm": 1.8, "refractive_index_at_589_nm_by_polarisation": {"at 30° from a": 1.76, "at 13° from c": 1.81, "along b": 1.82}, "birefringence_at_long_wavelengths": 0.055, "birefringence_at_589_nm": 0.061, "abbe_number": 38, "onset_of_direct_absorption_at_1_per_μm_eV": 5.41, "onset_above_band_gap_eV": 0.08, "onset_of_direct_absorption_at_10_per_μm_eV": 5.49, "direct_absorption_at_589_nm_per_μm": 0, "efficiency_of_an_ideal_solar_cell_0.5_μm_thick_by_direct_absorption_percent": 0.0}, "ground_state": {"method": "r²SCAN", "program": "dft", "energy_above_hull_meV_per_atom": 0, "magnetic_order": "none"}, "notes_on_the_results": {"notes": ["Every transition is moved up by 0.96 eV, which without the coupling would make the least direct gap 6.37 eV, as in HSE06. The coupling narrows r²SCAN's least direct gap by 0.96 eV, to 4.46 eV, which the shift makes 5.41 eV. It narrows r²SCAN's band gap by 1.00 eV, and the same change turns the 6.33 eV in HSE06 into 5.33 eV.", "All polarisations reach 1 per μm together, at 5.41 eV.", "Up to 12 eV, the mean ε₂, smoothed, has peaks of 2.7 at 6.0 eV, 3.1 at 8.6 eV and 3.0 at 11.4 eV.", "Without the coupling, by the same functional and shift, absorption would reach 1 per μm at 6.37 eV, which is 0.04 eV above its band gap of 6.33 eV; the spread between polarisations would be 0.13 eV; the index at 589 nm would be 1.77; the Abbe number would be 46.8; a film's efficiency would be 0.0%.", "The remaining notes are on the crystal's structure and ground state.", "Without spin–orbit coupling, a wide gap in r²SCAN of an oxide of Bi is typically within about 10% of the measured edge of absorption."]}, "run_times": {"this_property": ["r²SCAN single point (38 atoms, 24 k-points): 23 s on 4 vCPUs (AMD EPYC).", "r²SCAN single point (38 atoms, 72 k-points): 15 s on 16 vCPUs (AMD EPYC).", "HSE06 single point with band energies (38 atoms, 15 k-points, bands at 5 k-points): 53 s on 16 vCPUs (AMD EPYC).", "r²SCAN+SOC single point with band energies (38 atoms, 24 k-points, with a search for the band edges over many further k-points): 37 s on 16 vCPUs (AMD EPYC).", "r²SCAN+SOC single point with independent-particle optics (38 atoms, 50 k-points, 400-point k-mesh for the optics, 226 empty bands): 55 min on 32 vCPUs (AMD EPYC).", "r²SCAN single point with independent-particle optics, 2 runs (38 atoms, 113 empty bands): 4.0 min (50 k-points, 400-point k-mesh for the optics) and 7.0 min (32 k-points) on 16 vCPUs (AMD EPYC).", "Together these used 33 vCPU-hours."]}}